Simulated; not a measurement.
{"formula": "Pb4(BO3)2(SO4)", "space_group": "P2_1/c", "property": "a calculation that gave no result", "of": "relaxed structure and ground state", "method": {"name": "r²SCAN", "program": "ABINIT 10.8.3", "in_general": "The crystal is relaxed with density functional theory in ABINIT, a plane-wave PAW code, using r²SCAN, a meta-GGA functional, with spin. DFT starts from a learned potential's guess (PET-MAD or PET-OMat) where that lies near the starting structure, and from the starting structure too where the guess goes far. A few collinear magnetic orders are tried wherever a moment survives, and the relaxation keeps the starting symmetry unless such an order lowers it. All this is at 0 K, for perfectly ordered crystals, without zero-point energy, spin–orbit coupling, a Hubbard U or long-range dispersion forces. ABINIT's PAW files are the JTH set, which was made with PBE."}, "notes": ["Its times may leave out other runs that it had begun."], "structure": {"relaxed_in": null, "starting_structure": "a measured one from the Crystallography Open Database", "before_relaxation": {"space_group": "P2_1/c", "cell": {"a": 6.936, "b": 15.878, "c": 9.605, "beta": 110.77}, "sites": [["Pb", "4e", 0.0065, 0.1779, 0.4249], ["Pb", "4e", 0.1447, 0.0603, 0.7964], ["Pb", "4e", 0.3497, 0.0714, 0.2047], ["Pb", "4e", 0.4379, 0.6756, 0.9053], ["B", "4e", 0.2041, 0.2479, 0.2257], ["B", "4e", 0.263, 0.5039, 0.9989], ["S", "4e", 0.2847, 0.6338, 0.512], ["O", "4e", 0.0576, 0.1973, 0.7388], ["O", "4e", 0.0853, 0.5986, 0.4966], ["O", "4e", 0.1791, 0.5066, 0.8438], ["O", "4e", 0.2309, 0.0648, 0.5754], ["O", "4e", 0.2607, 0.2471, 0.1042], ["O", "4e", 0.2796, 0.1848, 0.3329], ["O", "4e", 0.2956, 0.7232, 0.5596], ["O", "4e", 0.3177, 0.631, 0.369], ["O", "4e", 0.3844, 0.5701, 0.0724], ["O", "4e", 0.4489, 0.589, 0.6284]]}}, "notes_on_the_results": {"notes": ["Our own script stopped ABINIT's run of band energies, because its log had been silent for 30 minutes. But ABINIT logs only the first k-point of such a run, so it was probably still working. That is listed as an error, though the stop was ours."]}, "run_times": {"this_calculation": ["The learned potential PET-MAD, first guess at the structure, which DFT may not use (68 atoms): 17 s on 4 vCPUs (Intel Xeon).", "ABINIT, r²SCAN single point (68 atoms, 6 k-points, spin-polarised, light settings): 34 min on 16 vCPUs (AMD EPYC).", "The learned potential PET-OMat, finite-difference Hessian to precondition DFT's relaxation, 2 runs (68 atoms): 24 to 26 s each on 4 vCPUs (Intel Xeon).", "ABINIT, r²SCAN relaxation, 2 runs (68 atoms): 2.7 h (24 k-points, 3 steps) and 3.0 h (6 k-points, 5 steps) on 16 vCPUs (AMD EPYC).", "ABINIT, r²SCAN single point with band energies, unfinished, 2 runs (68 atoms): 57 min (12 k-points) and 77 min (24 k-points) on 16 vCPUs (AMD EPYC).", "Together these used 135 vCPU-hours."]}}